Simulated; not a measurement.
{"formula": "Ba8Au3", "space_group": "R-3", "property": "electric field gradients and quadrupole couplings", "method": {"name": "r²SCAN", "program": "dft", "known_error": "In our tests on 74 crystals, 83 quadrupole couplings of various elements lay typically 10% from the measured ones, and within 25% four times in five, though small ones can be far off."}, "notes": ["The gradients are for atoms at rest. Vzz is the tensor's principal value of largest size. A coupling is the size of eQVzz/h, for the isotope's tabulated quadrupole moment Q (Stone, IAEA, INDC(NDS)-0833, 2021). A site's number counts its element's sites in the structure's order. The gradients are calculated with harder PAW data than usual, which can change the gradients at elements other than Au by about a tenth.", "Spin–orbit coupling is left out, which can move the gradients at and beside Au. In our tests it moved some heavy elements' by next to nothing, and Bi's in Bi₂Se₃ by over half."], "caution": "Some of these results are doubtful; see the notes after them.", "structure": {"cell": {"a": 11.525, "c": 14.072}, "sites": [["Ba", "6c", 0, 0, 0.1648], ["Ba", "18f", 0.053, 0.2829, 0.612], ["Au", "9d", 0.5, 0, 0.5]], "relaxed_in": "r²SCAN", "starting_structure": "a calculated one from the Alexandria database"}, "values": {"sites": {"Ba1": {"Vzz_1e21_V_per_m2": 8.15, "asymmetry": 0.0, "isotope": "137Ba", "quadrupole_coupling_size_MHz": 46.5, "highest_NQR_line_MHz": 23.3}, "Ba2": {"Vzz_1e21_V_per_m2": 6.22, "asymmetry": 0.9, "isotope": "137Ba", "quadrupole_coupling_size_MHz": 35.5, "highest_NQR_line_MHz": 20.0}}}, "ground_state": {"method": "r²SCAN", "program": "dft", "energy_above_hull_meV_per_atom": 41, "magnetic_order": "none"}, "notes_on_the_results": {"notes": ["By Löwdin's projections, Au's d orbitals hold 9.68 electrons, and dxy + dx²−y² − (dxz + dyz)/2 − dz² is −0.02, with z along the axis of Vzz. These counts move charge from anions to cations, so they compare only between sites with like neighbours, and to about 0.03 electron. A positive imbalance makes Vzz more positive, but uneven p orbitals, which aren't counted, often outweigh it.", "At Ba1 and Ba2, a coarser mesh of k-points may change the gradient by up to a quarter, or by 0.04 × 10²¹ V/m² where it is small.", "Where the asymmetry is near 1, Vzz's sign and axis say little."]}, "run_times": {"this_property": ["r²SCAN single point with electric field gradients, 2 runs (11 atoms, 800 eV cutoff): 30 s (196 k-points) and 72 s (432 k-points) on 16 vCPUs (AMD EPYC).", "r²SCAN single point (11 atoms, 196 k-points): 16 s on 16 vCPUs (AMD EPYC).", "Together these used 31 vCPU-minutes."]}}